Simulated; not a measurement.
{"formula": "Y2Pd3Au2", "space_group": "C2/m", "property": "plasma frequency and Fermi velocity", "method": {"name": "r²SCAN", "program": "The DFT code and BoltzTraP2 26.3.1", "known_error": "In our tests on 28 metals, its plasma frequencies missed the measured ones by 13% in the median and were mostly too high, most of all in the magnets Fe and FeSn, at 1.7 and 2.6 times the measured."}, "notes": ["BoltzTraP2 interpolated the bands from 1214 irreducible k-points. The sums over the Fermi surface are at 300 K, without spin–orbit coupling. The plasma frequency is Drude's, unscreened. All electrons are taken to have one mean free path λ, which isn't calculated. Correlations that make electrons heavier are left out."], "values": {"plasma_frequency_eV": 3.66, "rms_fermi_velocity_1e5_m_per_s": 5.36, "resistivity_times_mean_free_path_1e-16_ohm_m2": 20.7, "lowest_plasma_frequency_eV": 3.24, "highest_plasma_frequency_eV": 4.07, "resistivity_times_mean_free_path_along_best_axis_1e-16_ohm_m2": 16.4, "resistivity_times_mean_free_path_along_worst_axis_1e-16_ohm_m2": 26.2}, "structure": {"cell": {"a": 9.583, "b": 4.028, "c": 6.841, "beta": 95.52}, "sites": [["Y", "4i", 0.4176, 0, 0.2598], ["Pd", "2a", 0, 0, 0], ["Pd", "4i", 0.2906, 0, 0.8657], ["Au", "4i", 0.1371, 0, 0.4152]], "relaxed_in": "r²SCAN", "starting_structure": "a calculated one from the Alexandria database"}, "ground_state": {"method": "r²SCAN", "program": "dft", "energy_above_hull_meV_per_atom": 55, "magnetic_order": "none"}, "notes_on_the_results": {"notes": ["The plasma frequency is 4.07 eV at 3° from the normal to the bc plane, 3.62 along b and 3.24 at 3° from c, with a root mean square of 3.66. On their own k-mesh, these sums have 0.34 states per eV and atom at the Fermi level.", "The resistivity times λ is 16.4 × 10⁻¹⁶ Ω m² at 2° from the normal to the bc plane, 21.9 along b and 26.2 at 2° from c, with a harmonic mean of 20.7."]}, "run_times": {"this_property": ["r²SCAN single point with band energies, 5 runs (7 atoms, 360 k-points): from 9 s (bands at 164 k-points) to 23 s (bands at 1,214 k-points) on 16 vCPUs (AMD EPYC), summing to 74 s.", "BoltzTraP2, band interpolation and Boltzmann transport, 3 runs (7 atoms, 4 bands): from 5 s (164 irreducible k-points) to 8 s (1,214 irreducible k-points) on 4 vCPUs (AMD EPYC), summing to 18 s.", "Together these used 21 vCPU-minutes."]}}